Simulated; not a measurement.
{"series": "The ions of MCp(CO)(NO), in the gas", "what_changes": "the central atom, M", "about": "These values are gathered from the members' own records, and the series may have further members that aren't given here. A pair of members is compared in the methods that have both. The methods disagree on it if two put it in opposite orders, each by more than any stated margin, and it's otherwise too close to tell if one is within that margin. Signs are counted likewise. A percentage is null where the mean size is within the margin. Agreement between methods doesn't show that they're right.", "quantities": [{"quantity": "the vertical ionisation energy, in eV", "methods_and_checks": ["Single points in PySCF, in a triple-zeta basis with diffuse functions (quadruple zeta for CCSD(T)), on ωB97X-D3(BJ) structures, with a shared spin–orbit shift and, unless the value is vertical, zero-point energy. A member may never have been made. The check that follows covers only the members that are marked as within it. On 24 measured vertical ionisation energies of transition metals' compounds (d⁰ and d¹⁰ halides and oxides, metallocenes and two carbonyls), ωB97M-V is off by a mean of 0.22 eV (2.3%), which passes the limit of 5% that was set beforehand, as do its trends."], "members": [{"member": "CrCp(CO)(NO)", "note": "In ωB97M-V, CrCp(CO)(NO)⁺ at the neutral's structure is a mixture of spins (⟨S²⟩ is 4.23, against 3.75 for a pure quartet), and no energy is corrected for that. In ωB97M-V, CrCp(CO)(NO) is a mixture of spins (⟨S²⟩ is 2.82, against 2.00 for a pure triplet), and no energy is corrected for that.", "ωB97M-V": 7.38, "PBE0-D3(BJ)": 7.33, "r²SCAN-D4": 7.36, "B2GP-PLYP-D3(BJ)": 7.13}, {"member": "MoCp(CO)(NO)", "note": "The double hybrid lies 0.89 eV outside the other functionals' range for this value. Either side may be wrong, as where one determinant describes a species badly. In the reference determinant of B2GP-PLYP-D3(BJ), MoCp(CO)(NO)⁺ at the neutral's structure is a mixture of spins (⟨S²⟩ is 1.54, against 0.75 for a pure doublet), which makes B2GP-PLYP-D3(BJ) less sure.", "ωB97M-V": 7.19, "PBE0-D3(BJ)": 7.19, "r²SCAN-D4": 7.18, "B2GP-PLYP-D3(BJ)": 8.08}, {"member": "WCp(CO)(NO)", "note": "The double hybrid lies 0.76 eV outside the other functionals' range for this value. Either side may be wrong, as where one determinant describes a species badly. In the reference determinant of B2GP-PLYP-D3(BJ), WCp(CO)(NO)⁺ at the neutral's structure is a mixture of spins (⟨S²⟩ is 1.55, against 0.75 for a pure doublet), which makes B2GP-PLYP-D3(BJ) less sure. Its own record has more doubts.", "ωB97M-V": 7.16, "PBE0-D3(BJ)": 7.18, "r²SCAN-D4": 7.18, "B2GP-PLYP-D3(BJ)": 7.95}], "agreement": {"margin": 0.05, "all methods": {"on_each_member's_sign": {"agree": 3, "disagree": 0}, "on_each_pair's_order": {"agree": 0, "disagree": 2, "too_close_to_tell": 1}}, "PBE0-D3(BJ) against ωB97M-V": {"on_each_member's_sign": {"agree": 3, "disagree": 0}, "on_each_pair's_order": {"agree": 2, "disagree": 0, "too_close_to_tell": 1}, "mean_difference": -0.01, "mean_absolute_difference_as_percent_of_the_mean_size": 0.3, "mean_absolute_difference_in_changes_between_members_as_percent_of_their_mean_size": 31.8}, "r²SCAN-D4 against ωB97M-V": {"on_each_member's_sign": {"agree": 3, "disagree": 0}, "on_each_pair's_order": {"agree": 2, "disagree": 0, "too_close_to_tell": 1}, "mean_difference": -0.00333, "mean_absolute_difference_as_percent_of_the_mean_size": 0.2, "mean_absolute_difference_in_changes_between_members_as_percent_of_their_mean_size": 18.2}, "B2GP-PLYP-D3(BJ) against ωB97M-V": {"on_each_member's_sign": {"agree": 3, "disagree": 0}, "on_each_pair's_order": {"agree": 0, "disagree": 2, "too_close_to_tell": 1}, "mean_difference": 0.477, "mean_absolute_difference_as_percent_of_the_mean_size": 8.9, "mean_absolute_difference_in_changes_between_members_as_percent_of_their_mean_size": 518.2}}}, {"quantity": "the adiabatic ionisation energy, in eV", "methods_and_checks": ["Single points in PySCF, in a triple-zeta basis with diffuse functions (quadruple zeta for CCSD(T)), on ωB97X-D3(BJ) structures, with a shared spin–orbit shift and, unless the value is vertical, zero-point energy. A member may never have been made. Each ion has the lowest form that any start reached. Other isomers weren't searched for, and may lie lower. The check that follows covers only the members that are marked as within it. On 23 measured adiabatic ionisation energies of transition metals' compounds (small oxides, carbonyls, Cp compounds and three monofluorides), ωB97M-V is off by a mean of 0.22 eV (2.9%), which passes the limit of 5% that was set beforehand, as do its trends."], "members": [{"member": "CrCp(CO)(NO)", "note": "The methods disagree on the spin of CrCp(CO)(NO)⁺: the quartet is lower in PBE0-D3(BJ) and B2GP-PLYP-D3(BJ), by up to 0.06 eV. The relaxed CrCp(CO)(NO)⁺ is taken as the doublet in every method. In ωB97M-V, CrCp(CO)(NO) is a mixture of spins (⟨S²⟩ is 2.82, against 2.00 for a pure triplet), and no energy is corrected for that. Its own record has more doubts.", "ωB97M-V": 7.16, "PBE0-D3(BJ)": 7.27, "r²SCAN-D4": 7.21, "B2GP-PLYP-D3(BJ)": 7.02}, {"member": "MoCp(CO)(NO)", "note": "The double hybrid lies 0.87 eV outside the other functionals' range for this value. Either side may be wrong, as where one determinant describes a species badly. In the reference determinant of B2GP-PLYP-D3(BJ), MoCp(CO)(NO)⁺ is a mixture of spins (⟨S²⟩ is 1.54, against 0.75 for a pure doublet), which makes B2GP-PLYP-D3(BJ) less sure.", "ωB97M-V": 6.91, "PBE0-D3(BJ)": 6.99, "r²SCAN-D4": 7.03, "B2GP-PLYP-D3(BJ)": 7.91}, {"member": "WCp(CO)(NO)", "note": "The double hybrid lies 0.70 eV outside the other functionals' range for this value. Either side may be wrong, as where one determinant describes a species badly. The triplet of WCp(CO)(NO) lies too close to its singlet to be sure of its spin. Its own record has more doubts.", "ωB97M-V": 6.97, "PBE0-D3(BJ)": 7.05, "r²SCAN-D4": 7.1, "B2GP-PLYP-D3(BJ)": 7.81}], "agreement": {"margin": 0.05, "all methods": {"on_each_member's_sign": {"agree": 3, "disagree": 0}, "on_each_pair's_order": {"agree": 0, "disagree": 3}}, "PBE0-D3(BJ) against ωB97M-V": {"on_each_member's_sign": {"agree": 3, "disagree": 0}, "on_each_pair's_order": {"agree": 3, "disagree": 0}, "mean_difference": 0.09, "mean_absolute_difference_as_percent_of_the_mean_size": 1.3, "mean_absolute_difference_in_changes_between_members_as_percent_of_their_mean_size": 12.0}, "r²SCAN-D4 against ωB97M-V": {"on_each_member's_sign": {"agree": 3, "disagree": 0}, "on_each_pair's_order": {"agree": 3, "disagree": 0}, "mean_difference": 0.1, "mean_absolute_difference_as_percent_of_the_mean_size": 1.4, "mean_absolute_difference_in_changes_between_members_as_percent_of_their_mean_size": 32.0}, "B2GP-PLYP-D3(BJ) against ωB97M-V": {"on_each_member's_sign": {"agree": 3, "disagree": 0}, "on_each_pair's_order": {"agree": 0, "disagree": 3}, "mean_difference": 0.567, "mean_absolute_difference_as_percent_of_the_mean_size": 9.4, "mean_absolute_difference_in_changes_between_members_as_percent_of_their_mean_size": 456.0}}}, {"quantity": "the adiabatic electron affinity, in eV", "methods_and_checks": ["Single points in PySCF, in a triple-zeta basis with diffuse functions (quadruple zeta for CCSD(T)), on ωB97X-D3(BJ) structures, with a shared spin–orbit shift and, unless the value is vertical, zero-point energy. A member may never have been made. Each ion has the lowest form that any start reached. Other isomers weren't searched for, and may lie lower. The check that follows covers only the members that are marked as within it. On 36 measured adiabatic electron affinities of transition metals' compounds (mostly oxides and carbonyls, with only two halides), ωB97M-V is off by a mean of 0.20 eV (9.8%), which passes the limit of 12% that was set beforehand, as do its trends."], "members": [{"member": "CrCp(CO)(NO)", "note": "In ωB97M-V, CrCp(CO)(NO) is a mixture of spins (⟨S²⟩ is 2.82, against 2.00 for a pure triplet), and no energy is corrected for that. In ωB97M-V, CrCp(CO)(NO)⁻ is a mixture of spins (⟨S²⟩ is 1.38, against 0.75 for a pure doublet), and no energy is corrected for that. Its own record has more doubts.", "ωB97M-V": 1.01, "PBE0-D3(BJ)": 1.12, "r²SCAN-D4": 1.44, "B2GP-PLYP-D3(BJ)": 0.79}, {"member": "MoCp(CO)(NO)", "note": "In the reference determinant of B2GP-PLYP-D3(BJ), MoCp(CO)(NO)⁻ is a mixture of spins (⟨S²⟩ is 1.13, against 0.75 for a pure doublet), which makes B2GP-PLYP-D3(BJ) less sure.", "ωB97M-V": 1.53, "PBE0-D3(BJ)": 1.56, "r²SCAN-D4": 1.56, "B2GP-PLYP-D3(BJ)": 1.04}, {"member": "WCp(CO)(NO)", "note": "The triplet of WCp(CO)(NO) lies too close to its singlet to be sure of its spin. In the reference determinant of B2GP-PLYP-D3(BJ), WCp(CO)(NO)⁻ is a mixture of spins (⟨S²⟩ is 0.94, against 0.75 for a pure doublet), which makes B2GP-PLYP-D3(BJ) less sure. Its own record has more doubts.", "ωB97M-V": 1.63, "PBE0-D3(BJ)": 1.61, "r²SCAN-D4": 1.62, "B2GP-PLYP-D3(BJ)": 1.32}], "agreement": {"margin": 0.05, "all methods": {"on_each_member's_sign": {"agree": 3, "disagree": 0}, "on_each_pair's_order": {"agree": 2, "disagree": 0, "too_close_to_tell": 1}}, "PBE0-D3(BJ) against ωB97M-V": {"on_each_member's_sign": {"agree": 3, "disagree": 0}, "on_each_pair's_order": {"agree": 2, "disagree": 0, "too_close_to_tell": 1}, "mean_difference": 0.04, "mean_absolute_difference_as_percent_of_the_mean_size": 3.8, "mean_absolute_difference_in_changes_between_members_as_percent_of_their_mean_size": 21.0}, "r²SCAN-D4 against ωB97M-V": {"on_each_member's_sign": {"agree": 3, "disagree": 0}, "on_each_pair's_order": {"agree": 3, "disagree": 0}, "mean_difference": 0.15, "mean_absolute_difference_as_percent_of_the_mean_size": 11.3, "mean_absolute_difference_in_changes_between_members_as_percent_of_their_mean_size": 71.0}, "B2GP-PLYP-D3(BJ) against ωB97M-V": {"on_each_member's_sign": {"agree": 3, "disagree": 0}, "on_each_pair's_order": {"agree": 3, "disagree": 0}, "mean_difference": -0.34, "mean_absolute_difference_as_percent_of_the_mean_size": 24.5, "mean_absolute_difference_in_changes_between_members_as_percent_of_their_mean_size": 43.5}}}, {"quantity": "the peak of the total cross section for ionisation by electrons, in Å²", "methods_and_checks": ["The binary-encounter-Bethe (BEB) model, on PySCF's Hartree–Fock orbitals with its threshold moved to DFT's ionisation energy, or on G₀W₀'s levels from ωB97X-D3(BJ). Both have core potentials beyond Ne. On 1 measured peak cross section of a transition metal's compound, BEB on Hartree–Fock's levels is off by 0.30 Å² (2.0%), but that is too few to judge."], "members": [{"member": "CrCp(CO)(NO)", "note": "In ωB97M-V, CrCp(CO)(NO) is a mixture of spins (⟨S²⟩ is 2.82, against 2.00 for a pure triplet), and no energy is corrected for that.", "BEB on Hartree–Fock's levels": 18.5, "BEB on G₀W₀'s levels": 22.1}, {"member": "MoCp(CO)(NO)", "BEB on Hartree–Fock's levels": 21.2, "BEB on G₀W₀'s levels": 24.5}, {"member": "WCp(CO)(NO)", "note": "The triplet of WCp(CO)(NO) lies too close to its singlet to be sure of its spin.", "BEB on Hartree–Fock's levels": 21.3, "BEB on G₀W₀'s levels": 24.8}], "agreement": {"BEB on G₀W₀'s levels against BEB on Hartree–Fock's levels": {"on_each_member's_sign": {"agree": 3, "disagree": 0}, "on_each_pair's_order": {"agree": 3, "disagree": 0}, "mean_difference": 3.47, "mean_absolute_difference_as_percent_of_the_mean_size": 17.0, "mean_absolute_difference_in_changes_between_members_as_percent_of_their_mean_size": 10.7}}}, {"quantity": "the mean static electronic polarisability, in Å³", "methods_and_checks": ["ωB97M-V without its VV10 term, in PySCF, with all electrons in x2c-TZVPPall and diffuse functions. The polarisability is the electronic part alone, from the dipole in small static fields. The check that follows covers only the members that are marked as within it. On 16 measured polarisabilities (of hydrides, halides, three metallocenes and OsO4), ωB97M-V is off by a mean of 0.31 Å³ (3.6%), which passes the limit of 6% that was set beforehand, as do its trends."], "members": [{"member": "CrCp(CO)(NO)", "note": "In ωB97M-V, CrCp(CO)(NO) is a mixture of spins (⟨S²⟩ is 2.82, against 2.00 for a pure triplet), and no energy is corrected for that.", "ωB97M-V": 17.4}, {"member": "MoCp(CO)(NO)", "ωB97M-V": 18.5}, {"member": "WCp(CO)(NO)", "note": "The triplet of WCp(CO)(NO) lies too close to its singlet to be sure of its spin.", "ωB97M-V": 18.8}]}]}